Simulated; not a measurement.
{"formula": "LaCu3Zn2", "space_group": "Cmmm", "property": "relaxed structure and formation energy", "method": {"name": "r²SCAN", "program": "dft", "known_error": "On alloys and other crystals with few anions or none in our tests, it missed measured formation enthalpies by 0.05 eV per atom and volumes by 1.5% on average. Its competing phases and elements may have used any of our builds. Put on one zero, their energies agreed within 0.13 meV per atom in nine of ten, but about one magnetic run in fifty ended in another state."}, "notes": ["A learned potential took the relaxation's first steps, and DFT finished it. No distortion of lower symmetry was looked for, except any that an order of spins or orbitals brings, so the crystal may be unstable against one.", "The hull is built from a list of measured and predicted phases of these elements, in the same method. Most of those were relaxed by a learned potential and then loosely by DFT, which in a few left the potential's cell as it was.", "In our tests the cohesive energies of 22 transition metals missed by 0.4 eV per atom on average, and a compound carries its elements' errors in proportion.", "The states at the Fermi level are averaged over about 0.1 eV.", "A label such as Cu1 counts that element's sites, in the structure's order.", "The formation energy is relative to double hcp La, fcc Cu and hcp Zn."], "caution": "Some of these results are doubtful; see the notes after them.", "structure": {"cell": {"a": 5.262, "b": 9.01, "c": 4.162}, "sites": [["La", "2a", 0, 0, 0], ["Cu", "2c", 0.5, 0, 0.5], ["Cu", "4i", 0, 0.3381, 0], ["Zn", "4f", 0.25, 0.25, 0.5]], "relaxed_in": "r²SCAN", "before_relaxation": {"source": "a guess, made by putting other elements into another crystal's structure, and relaxing or resizing it with learned potentials", "space_group": "Cmmm", "cell": {"a": 5.287, "b": 8.892, "c": 4.132}, "sites": [["La", "2a", 0, 0, 0], ["Cu", "2c", 0.5, 0, 0.5], ["Cu", "4i", 0, 0.3412, 0], ["Zn", "4f", 0.25, 0.25, 0.5]]}}, "values": {"formation_energy_eV_per_atom": -0.255, "energy_above_hull_meV_per_atom": 0, "cohesive_energy_eV_per_atom": 3.35, "band_gap_eV": 0.0, "states_at_fermi_level_per_eV_per_atom": 0.52, "unenhanced_sommerfeld_coefficient_mJ_per_K2_per_mol_of_atoms": 1.22, "density_g_per_cm3": 7.75, "volume_Å3_per_atom": 16.44, "magnetic_order": "none", "dimensions_of_bonding": 3, "is_polar": false, "nearest_neighbours_Å": {"Cu–Cu": 2.54, "Cu–Zn": 2.59, "La–Cu": 3.01}, "neighbours": {"La": "10 Cu (4 at 3.01, 2 at 3.05 and 4 at 3.35 Å) and 8 Zn at 3.34 Å", "Cu1": "4 Cu at 2.54 Å, 4 Zn at 2.61 Å and 4 La at 3.35 Å [icosahedron]", "Cu2": "5 Cu (2 at 2.54, 1 at 2.92 and 2 at 3.07 Å), 4 Zn at 2.59 Å and 3 La (2 at 3.01 and 1 at 3.05 Å)", "Zn": "6 Cu (4 at 2.59 and 2 at 2.61 Å), 2 Zn at 2.63 Å and 4 La at 3.34 Å [icosahedron]"}, "lowest_mixture_of_other_formulas": [{"formula": "La2Cu5Zn5", "space_group": "Pmmm", "share_of_atoms": 0.714, "formation_energy_eV_per_atom": -0.285, "structure_is_from": "Alexandria"}, {"formula": "LaCu5Zn", "space_group": "Pnma", "share_of_atoms": 0.25, "formation_energy_eV_per_atom": -0.18, "structure_is_from": "Alexandria"}, {"formula": "LaCu2", "space_group": "P6/mmm", "share_of_atoms": 0.036, "formation_energy_eV_per_atom": -0.195, "structure_is_from": "the Materials Project"}], "energy_above_that_mixture_meV_per_atom": 0}, "notes_on_the_results": {"notes": ["Learned potentials relaxed some other structures of this formula and put them higher, and DFT didn't calculate them, so one may still be lower. The nearest is in space group Cmcm, and is estimated to lie about 20 meV per atom higher.", "The relaxed crystal is itself among the listed phases, one built by analogy with a form of LaCu₃Al₂.", "No lower state came from starting with parallel or opposed spins."]}, "run_times": {"relaxation_and_ground_state": ["The learned potential PET-MAD, first guess at the structure, which DFT may not use (6 atoms): 15 s on 4 vCPUs (AMD EPYC).", "r²SCAN single point, 12 runs: from 8 s (6 atoms, 336 k-points, light settings) to 31 s (12 atoms, 168 k-points, spin-polarised, light settings) on 4 vCPUs (AMD EPYC), summing to 2.9 min.", "r²SCAN single point, 2 runs (12 atoms, spin-polarised, light settings): 12 s (192 k-points) and 13 s (168 k-points) on 16 vCPUs (AMD EPYC).", "r²SCAN relaxation (6 atoms, 360 k-points, 6 steps): 19 s on 4 vCPUs (AMD EPYC).", "r²SCAN relaxation (6 atoms, 864 k-points, 4 steps): 12 s on 16 vCPUs (AMD EPYC).", "r²SCAN single point with band energies (6 atoms, 504 k-points, bands at 347 k-points): 8 s on 16 vCPUs (AMD EPYC).", "Together these used 26 vCPU-minutes."]}}